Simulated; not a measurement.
{"series": "Core levels after adsorption of compounds of Ta on hydroxylated α-Al₂O₃(0001), with 15.3 bridging OH per nm²", "what_changes": "the ligands", "about": "These values are gathered from the members' own records, and the series may have further members that aren't given here. A pair of members is compared in the methods that have both. The methods disagree on it if two put it in opposite orders, each by more than any stated margin, and it's otherwise too close to tell if one is within that margin. Signs are counted likewise. A percentage is null where the mean size is within the margin. Agreement between methods doesn't show that they're right.", "quantities": [{"quantity": "Ta 4f7/2 binding energy from the clean face's vacuum level, in eV", "methods_and_checks": ["Plane-wave PAW DFT in VASP 6.6.1, as the difference of total energies with and without a core hole, corrected on a surface for the hole's periodic images. Each functional takes the same structure, which r²SCAN+rVV10 in our DFT code relaxed, mostly from a learned potential's proposal. Each element's binding energies are tied to one measured line, so the functionals' agreement on their size shows little, and it's their changes between members that test them. The runs have a frozen core, and on our test molecules r²SCAN's 2p shifts of Al, Si, P and S were on average 6 to 7% larger than all-electron PySCF's, by up to 0.6 eV, and some metals' were off by as large a share or more. A small shift whose initial- and final-state parts nearly cancel can be off by a larger one. A member with unlike atoms of an element gives the sort that its note names. Unless the quantity names an element, that atom can be of another element from one member to the next, as the one that binds comes first. Outside metals each face has its own zero, its vacuum level, so a change of binding energy between faces includes that of their potentials, and spectra wouldn't show it as it stands. Members can differ in their site and coverage, and their own records have the known errors."], "members": [{"member": "TaF5", "note": "4f7/2 of Ta in TaF5, bonded to 5 F, and to O of the surface; its own record has a doubt; its sort is unchecked against measurements. Its energy was slow to settle, probably as electrons drifted into a level that the hole pulls down, so every functional's value may include some or all of that transfer. Its values, but for PBEsol's, are from a second start, which stops sooner, with less transfer of electrons, and where a transfer is real the first may be the better.", "r²SCAN": 32.75, "HSE06": 32.97, "PBEsol": 32.0}, {"member": "TaCl5", "note": "4f7/2 of Ta in TaCl5, bonded to 5 Cl, and to O of the surface; its own record has a doubt; its sort is unchecked against measurements. Its energy was slow to settle, probably as electrons drifted into a level that the hole pulls down, so every functional's value may include some or all of that transfer. Its values, but for PBEsol's, are from a second start, which stops sooner, with less transfer of electrons, and where a transfer is real the first may be the better.", "r²SCAN": 31.35, "HSE06": 31.45, "PBEsol": 30.67}, {"member": "Ta(OEt)5", "note": "4f7/2 of Ta in Ta(OEt)5, bonded to 5 O, and to O of the surface; its sort is unchecked against measurements", "r²SCAN": 30.6, "HSE06": 30.69, "PBEsol": 30.0}, {"member": "Ta(NtBu)(NMe2)3", "note": "4f7/2 of Ta in Ta(NtBu)(NMe2)3, bonded to 4 N, and to O of the surface; its sort is unchecked against measurements", "r²SCAN": 28.52, "HSE06": 28.44, "PBEsol": 28.08}, {"member": "Ta(NMe2)5", "note": "4f7/2 of Ta in Ta(NMe2)5 (which has no bond to the surface), bonded to 5 N; its sort is unchecked against measurements", "r²SCAN": 28.72, "HSE06": 28.68, "PBEsol": 28.2}], "agreement": {"margin": 0.1, "all methods": {"on_each_member's_sign": {"agree": 5, "disagree": 0}, "on_each_pair's_order": {"agree": 10, "disagree": 0}}, "HSE06 against r²SCAN": {"on_each_member's_sign": {"agree": 5, "disagree": 0}, "on_each_pair's_order": {"agree": 10, "disagree": 0}, "mean_difference": 0.058, "mean_absolute_difference_as_percent_of_the_mean_size": 0.3, "mean_absolute_difference_in_changes_between_members_as_percent_of_their_mean_size": 6.7}, "PBEsol against r²SCAN": {"on_each_member's_sign": {"agree": 5, "disagree": 0}, "on_each_pair's_order": {"agree": 10, "disagree": 0}, "mean_difference": -0.598, "mean_absolute_difference_as_percent_of_the_mean_size": 2.0, "mean_absolute_difference_in_changes_between_members_as_percent_of_their_mean_size": 7.0}}}, {"quantity": "shift of the named atom's line from the free molecule's, in eV", "methods_and_checks": ["Plane-wave PAW DFT in VASP 6.6.1, as the difference of total energies with and without a core hole, corrected on a surface for the hole's periodic images. Each functional takes the same structure, which r²SCAN+rVV10 in our DFT code relaxed, mostly from a learned potential's proposal. Each element's binding energies are tied to one measured line, so the functionals' agreement on their size shows little, and it's their changes between members that test them. The runs have a frozen core, and on our test molecules r²SCAN's 2p shifts of Al, Si, P and S were on average 6 to 7% larger than all-electron PySCF's, by up to 0.6 eV, and some metals' were off by as large a share or more. A small shift whose initial- and final-state parts nearly cancel can be off by a larger one. A member with unlike atoms of an element gives the sort that its note names. Unless the quantity names an element, that atom can be of another element from one member to the next, as the one that binds comes first. Outside metals each face has its own zero, its vacuum level, so a change of binding energy between faces includes that of their potentials, and spectra wouldn't show it as it stands. Members can differ in their site and coverage, and their own records have the known errors."], "members": [{"member": "TaF5", "note": "4f7/2 of Ta in TaF5, bonded to 5 F, and to O of the surface; counted from free TaF5's Ta bonded to 5 F; its own record has a doubt; its sort is unchecked against measurements. Its energy was slow to settle, probably as electrons drifted into a level that the hole pulls down, so every functional's value may include some or all of that transfer. Its values, but for PBEsol's, are from a second start, which stops sooner, with less transfer of electrons, and where a transfer is real the first may be the better.", "r²SCAN": -3.23, "HSE06": -3.16, "PBEsol": -3.34}, {"member": "TaCl5", "note": "4f7/2 of Ta in TaCl5, bonded to 5 Cl, and to O of the surface; counted from free TaCl5's Ta bonded to 5 Cl; its own record has a doubt; its sort is unchecked against measurements. Its energy was slow to settle, probably as electrons drifted into a level that the hole pulls down, so every functional's value may include some or all of that transfer. Its values, but for PBEsol's, are from a second start, which stops sooner, with less transfer of electrons, and where a transfer is real the first may be the better.", "r²SCAN": -2.5, "HSE06": -2.39, "PBEsol": -2.58}, {"member": "Ta(OEt)5", "note": "4f7/2 of Ta in Ta(OEt)5, bonded to 5 O, and to O of the surface; counted from free Ta(OEt)5's Ta bonded to 5 O; its sort is unchecked against measurements", "r²SCAN": -0.57, "HSE06": -0.54, "PBEsol": -0.62}, {"member": "Ta(NtBu)(NMe2)3", "note": "4f7/2 of Ta in Ta(NtBu)(NMe2)3, bonded to 4 N, and to O of the surface; counted from free Ta(NtBu)(NMe2)3's Ta bonded to 4 N; its sort is unchecked against measurements", "r²SCAN": -0.5, "HSE06": -0.46, "PBEsol": -0.53}, {"member": "Ta(NMe2)5", "note": "4f7/2 of Ta in Ta(NMe2)5 (which has no bond to the surface), bonded to 5 N; counted from free Ta(NMe2)5's Ta bonded to 5 N; its sort is unchecked against measurements", "r²SCAN": -0.65, "HSE06": -0.66, "PBEsol": -0.7}], "agreement": {"margin": 0.1, "all methods": {"on_each_member's_sign": {"agree": 5, "disagree": 0}, "on_each_pair's_order": {"agree": 8, "disagree": 0, "too_close_to_tell": 2}}, "HSE06 against r²SCAN": {"on_each_member's_sign": {"agree": 5, "disagree": 0}, "on_each_pair's_order": {"agree": 8, "disagree": 0, "too_close_to_tell": 2}, "mean_difference": 0.048, "mean_absolute_difference_as_percent_of_the_mean_size": 3.5, "mean_absolute_difference_in_changes_between_members_as_percent_of_their_mean_size": 3.8}, "PBEsol against r²SCAN": {"on_each_member's_sign": {"agree": 5, "disagree": 0}, "on_each_pair's_order": {"agree": 8, "disagree": 0, "too_close_to_tell": 2}, "mean_difference": -0.064, "mean_absolute_difference_as_percent_of_the_mean_size": 4.3, "mean_absolute_difference_in_changes_between_members_as_percent_of_their_mean_size": 2.6}}}, {"quantity": "shift from the substrate's own line, of a surface atom that the species has changed, in eV", "methods_and_checks": ["Plane-wave PAW DFT in VASP 6.6.1, as the difference of total energies with and without a core hole, corrected on a surface for the hole's periodic images. Each functional takes the same structure, which r²SCAN+rVV10 in our DFT code relaxed, mostly from a learned potential's proposal. Each element's binding energies are tied to one measured line, so the functionals' agreement on their size shows little, and it's their changes between members that test them. The runs have a frozen core, and on our test molecules r²SCAN's 2p shifts of Al, Si, P and S were on average 6 to 7% larger than all-electron PySCF's, by up to 0.6 eV, and some metals' were off by as large a share or more. A small shift whose initial- and final-state parts nearly cancel can be off by a larger one. A member with unlike atoms of an element gives the sort that its note names. Unless the quantity names an element, that atom can be of another element from one member to the next, as the one that binds comes first. Outside metals each face has its own zero, its vacuum level, so a change of binding energy between faces includes that of their potentials, and spectra wouldn't show it as it stands. Members can differ in their site and coverage, and their own records have the known errors."], "members": [{"member": "TaF5", "note": "1s of surface O bonded to H and Al, and to Ta of the species; its sort is unchecked against measurements", "r²SCAN": 2.24, "HSE06": 2.32, "PBEsol": 2.08}, {"member": "TaCl5", "note": "1s of surface O bonded to H and Al, and to Ta of the species; its own record has a doubt; its sort is unchecked against measurements", "r²SCAN": 1.61, "HSE06": 1.65, "PBEsol": 1.47}, {"member": "Ta(OEt)5", "note": "1s of surface O bonded to H and Al, and to Ta of the species; its sort is unchecked against measurements", "r²SCAN": 1.83, "HSE06": 1.9, "PBEsol": 1.68}, {"member": "Ta(NtBu)(NMe2)3", "note": "1s of surface O bonded to H and 2 Al, and to Ta of the species; its sort is unchecked against measurements", "r²SCAN": 1.3, "HSE06": 1.33, "PBEsol": 1.15}], "agreement": {"margin": 0.1, "all methods": {"on_each_member's_sign": {"agree": 4, "disagree": 0}, "on_each_pair's_order": {"agree": 6, "disagree": 0}}, "HSE06 against r²SCAN": {"on_each_member's_sign": {"agree": 4, "disagree": 0}, "on_each_pair's_order": {"agree": 6, "disagree": 0}, "mean_difference": 0.055, "mean_absolute_difference_as_percent_of_the_mean_size": 3.2, "mean_absolute_difference_in_changes_between_members_as_percent_of_their_mean_size": 5.9}, "PBEsol against r²SCAN": {"on_each_member's_sign": {"agree": 4, "disagree": 0}, "on_each_pair's_order": {"agree": 6, "disagree": 0}, "mean_difference": -0.15, "mean_absolute_difference_as_percent_of_the_mean_size": 8.6, "mean_absolute_difference_in_changes_between_members_as_percent_of_their_mean_size": 2.0}}}, {"quantity": "C 1s binding energy from the clean face's vacuum level, in eV", "methods_and_checks": ["Plane-wave PAW DFT in VASP 6.6.1, as the difference of total energies with and without a core hole, corrected on a surface for the hole's periodic images. Each functional takes the same structure, which r²SCAN+rVV10 in our DFT code relaxed, mostly from a learned potential's proposal. Each element's binding energies are tied to one measured line, so the functionals' agreement on their size shows little, and it's their changes between members that test them. The runs have a frozen core, and on our test molecules r²SCAN's 2p shifts of Al, Si, P and S were on average 6 to 7% larger than all-electron PySCF's, by up to 0.6 eV, and some metals' were off by as large a share or more. A small shift whose initial- and final-state parts nearly cancel can be off by a larger one. A member with unlike atoms of an element gives the sort that its note names. Unless the quantity names an element, that atom can be of another element from one member to the next, as the one that binds comes first. Outside metals each face has its own zero, its vacuum level, so a change of binding energy between faces includes that of their potentials, and spectra wouldn't show it as it stands. Members can differ in their site and coverage, and their own records have the known errors."], "members": [{"member": "Ta(OEt)5", "note": "1s of C in Ta(OEt)5, bonded to 2 H, O and C; its sort is unchecked against measurements", "r²SCAN": 290.72, "HSE06": 290.75, "PBEsol": 290.69}, {"member": "Ta(NtBu)(NMe2)3", "note": "1s of C in Ta(NtBu)(NMe2)3, bonded to 3 H and N; its sort is unchecked against measurements", "r²SCAN": 289.74, "HSE06": 289.76, "PBEsol": 289.7}, {"member": "Ta(NMe2)5", "note": "1s of C in Ta(NMe2)5 (which has no bond to the surface), bonded to 3 H and N; its sort is unchecked against measurements", "r²SCAN": 289.86, "HSE06": 289.88, "PBEsol": 289.81}], "agreement": {"margin": 0.1, "all methods": {"on_each_member's_sign": {"agree": 3, "disagree": 0}, "on_each_pair's_order": {"agree": 3, "disagree": 0}}, "HSE06 against r²SCAN": {"on_each_member's_sign": {"agree": 3, "disagree": 0}, "on_each_pair's_order": {"agree": 3, "disagree": 0}, "mean_difference": 0.0233, "mean_absolute_difference_as_percent_of_the_mean_size": 0.0, "mean_absolute_difference_in_changes_between_members_as_percent_of_their_mean_size": 1.0}, "PBEsol against r²SCAN": {"on_each_member's_sign": {"agree": 3, "disagree": 0}, "on_each_pair's_order": {"agree": 3, "disagree": 0}, "mean_difference": -0.04, "mean_absolute_difference_as_percent_of_the_mean_size": 0.0, "mean_absolute_difference_in_changes_between_members_as_percent_of_their_mean_size": 2.0}}}, {"quantity": "N 1s binding energy from the clean face's vacuum level, in eV", "methods_and_checks": ["Plane-wave PAW DFT in VASP 6.6.1, as the difference of total energies with and without a core hole, corrected on a surface for the hole's periodic images. Each functional takes the same structure, which r²SCAN+rVV10 in our DFT code relaxed, mostly from a learned potential's proposal. Each element's binding energies are tied to one measured line, so the functionals' agreement on their size shows little, and it's their changes between members that test them. The runs have a frozen core, and on our test molecules r²SCAN's 2p shifts of Al, Si, P and S were on average 6 to 7% larger than all-electron PySCF's, by up to 0.6 eV, and some metals' were off by as large a share or more. A small shift whose initial- and final-state parts nearly cancel can be off by a larger one. A member with unlike atoms of an element gives the sort that its note names. Unless the quantity names an element, that atom can be of another element from one member to the next, as the one that binds comes first. Outside metals each face has its own zero, its vacuum level, so a change of binding energy between faces includes that of their potentials, and spectra wouldn't show it as it stands. Members can differ in their site and coverage, and their own records have the known errors."], "members": [{"member": "Ta(NtBu)(NMe2)3", "note": "1s of N in Ta(NtBu)(NMe2)3, bonded to 2 C and Ta; its sort is unchecked against measurements", "r²SCAN": 402.31, "HSE06": 402.35, "PBEsol": 402.49}, {"member": "Ta(NMe2)5", "note": "1s of N in Ta(NMe2)5 (which has no bond to the surface), bonded to 2 C and Ta; the mean of 4 at 402.00 and 1 at 402.74 in r²SCAN; its sort is unchecked against measurements", "r²SCAN": 402.15, "HSE06": 402.19, "PBEsol": 402.29}], "agreement": {"margin": 0.1, "all methods": {"on_each_member's_sign": {"agree": 2, "disagree": 0}, "on_each_pair's_order": {"agree": 1, "disagree": 0}}, "HSE06 against r²SCAN": {"on_each_member's_sign": {"agree": 2, "disagree": 0}, "on_each_pair's_order": {"agree": 1, "disagree": 0}, "mean_difference": 0.04, "mean_absolute_difference_as_percent_of_the_mean_size": 0.0, "mean_absolute_difference_in_changes_between_members_as_percent_of_their_mean_size": 0.0}, "PBEsol against r²SCAN": {"on_each_member's_sign": {"agree": 2, "disagree": 0}, "on_each_pair's_order": {"agree": 1, "disagree": 0}, "mean_difference": 0.16, "mean_absolute_difference_as_percent_of_the_mean_size": 0.0, "mean_absolute_difference_in_changes_between_members_as_percent_of_their_mean_size": 25.0}}}]}